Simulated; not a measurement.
{"material": "ErAs on 4H-SiC(000-1)", "family": "contacts to silicon carbide", "design": {"semiconductor": "4H-SiC", "face": "(000-1)", "contact": "ErAs"}, "name": "ErAs on 4H-SiC(000-1)", "semiconductor": "4H-SiC", "semiconductor_face": "(000-1)", "contact": "ErAs", "contact_structure": "rock salt", "contact_space_group": "Fm-3m", "spin": "none, so any magnetic order is left out", "terminating_element": null, "segregated_element": null, "method": "Periodic cells of alternating semiconductor and contact, each with two interfaces and its own orientation of the contact, which takes the strain. The learned potential PET-MAD chose each cell's endings and arrangement. Our DFT code then relaxed all but the semiconductor's middle in r²SCAN (PAW, 480 eV). A barrier joins r²SCAN's Fermi level to the bulk's HSE06 band edges through the electrostatic potential in that middle, with spin–orbit coupling in the valence edge. It is the named face's, and the interface energy is the mean of that face's and the opposite one's. The interface energy is against the bulk semiconductor and the strained contact, whose strain energy is the learned potential's, at the chemical potentials given, which are in the middle of any range that is left free, and against the pure element for any added atoms. That with no reservoir has each cell at the potentials that favour it least, of those that the two crystals allow. A relaxation has settled once its forces are under 0.12 eV/Å and the next step promises under 0.03 eV, or once they are under 0.35 eV/Å and two steps have gained under 0.03 eV.", "check_against_measurements": {"summary": "This method failed its comparison with measurements on such contacts. Against 8 published barriers of cleanly laid or reacted contacts on bare 6H-SiC, it was 0.39 eV off (root mean square), and 0.18 eV too high on average. Seven more, on oxygen-covered 3C-SiC, were 0.71 eV too low. Over all 15, the difference between two contacts was 0.51 eV off, which is worse than the 0.41 eV of predicting none, and had the right sign in only 12 of 23 pairs that differ by 0.2 eV or more. Most compounds, and interface energies, are unchecked. The calculated gaps are 0.11 to 0.14 eV under the measured ones in Hara's thesis (Kyoto University). So these values are this method's, and aren't known to be a real contact's.", "properties": {}}, "known_limit": "Where our DFT code holds a lanthanide's 4f shell in the core, it uses pslibrary's PAW files with an added f projector. That projector was set by agreement with VASP, so a repeat in VASP isn't wholly independent.", "notes": ["with one cell, the barrier is that of the arrangement found, and another search could give a different one", "on this polar face the barrier is rough, as the potential's slope in the semiconductor's middle is followed in a straight line to the face", "arsenic's chemical potential is against its layers as r²SCAN relaxed them, which lie much further apart than in grey arsenic", "the 4f electrons of Er are held in the core, as for a trivalent atom", "every interface is clean and at 0 K; the search lets the outer 3 to 4 Å of each crystal mix, which for a reactive metal can take up most or all of the contact, as that may be only 11 Å thick", "the search is short and can miss the lowest arrangement, and the barriers have no image lowering or band bending", "the k-mesh is shifted to leave out the zone's centre, so states at a band's very edge aren't sampled; a negative barrier means that the Fermi level lies in the band, and its size is rough", "VASP supplied the band edges' small steps from the k-mesh to the true extrema, and the spin–orbit shift", "the learned potential was given Y in place of Er", "the search could add or remove outer atoms, so the element that meets the contact needn't be the one that usually ends this face"], "caution": "Some of these results are doubtful; see the notes after them.", "electron_barrier_eV": 2.78, "hole_barrier_eV": 0.36, "hse06_band_gap_eV": 3.14, "interface_energy_J_per_m2": 2.32, "interface_energy_with_no_reservoir_J_per_m2": 3.42, "values_are": "means over the cells", "cells_without_a_result": 0, "barrier_standard_error_eV": 0.27, "barrier_standard_error_is": "from the 0.27 eV by which such a contact's cells usually scatter", "chemical_potentials_against_the_elements_eV": {"Si": -0.36, "C": -0.36, "Er": -1.8, "As": -1.8}, "cells": [{"contact_face": "(111)", "contact_strains_percent": [0.2, 0.2], "area_angstrom2": 57.4, "formula": "C58As16Er20Si56", "electron_barrier_eV": 2.78, "hole_barrier_eV": 0.36, "interface_energy_J_per_m2": 2.32, "rough_electron_barrier_at_the_opposite_face_eV": 1.86, "k_mesh": [4, 4, 1], "largest_force_eV_per_angstrom": 0.096, "relaxation_settled": true, "thickest_mixed_layer_angstrom": 0.0, "contact_atoms": 36, "contact_atoms_over_3.6_angstrom_from_the_semiconductors": 27, "structure_from_the_learned_potential": {"lattice_angstrom": [[6.152, 5.327, 0.0], [-7.689, 2.664, 0.0], [1.914, -1.07, 36.804]], "species": ["As", "As", "As", "As", "Er", "Er", "Er", "Er", "C", "C", "Si", "Si", "Si", "C", "C", "C", "C", "C", "C", "Si", "Si", "Si", "C", "Si", "Si", "Si", "Si", "Si", "Si", "Si", "Si", "C", "C", "C", "C", "C", "C", "C", "Si", "Si", "Si", "Si", "Si", "Si", "Si", "C", "C", "C", "C", "C", "C", "C", "Si", "Si", "Si", "Si", "Si", "Si", "Si", "C", "C", "C", "C", "C", "C", "C", "Si", "Si", "Si", "Si", "Si", "Si", "Si", "C", "C", "C", "C", "C", "C", "C", "Si", "Si", "Si", "Si", "Si", "Si", "Si", "C", "C", "C", "C", "C", "C", "C", "Si", "Si", "Si", "Si", "Si", "Si", "Si", "C", "C", "C", "C", "C", "C", "C", "Si", "Si", "Si", "Si", "Si", "Si", "Si", "C", "C", "C", "C", "C", "C", "C", "Er", "Er", "Er", "Er", "As", "As", "As", "As", "Er", "Er", "Er", "Er", "As", "As", "As", "As", "Er", "Er", "Er", "Er", "As", "As", "As", "As", "Er", "Er", "Er", "Er"], "cartesian_positions_angstrom": [[1.945, 6.888, -12.804], [-1.113, 4.176, -12.534], [-5.033, 5.618, -12.447], [-1.977, 8.047, -12.509], [-5.753, 3.276, -11.049], [-1.967, 1.911, -10.925], [1.176, 5.01, -10.806], [-2.81, 5.378, -10.674], [-3.669, 3.202, -9.726], [-4.244, 1.89, -9.765], [-0.244, 3.575, -8.157], [1.461, 6.416, -8.123], [-3.278, 3.605, -7.896], [1.326, 4.553, -8.454], [-1.683, 4.504, -7.346], [-0.112, 1.884, -7.278], [-0.118, 7.166, -7.34], [4.436, 4.527, -7.258], [-4.794, 4.558, -7.233], [2.654, 3.792, -7.395], [-1.699, 6.296, -7.977], [-6.312, 3.663, -7.978], [-3.196, 1.828, -7.214], [-1.661, 0.98, -7.922], [-0.024, 1.806, -5.38], [1.626, 4.397, -5.306], [-4.643, 4.436, -5.331], [4.61, 4.463, -5.344], [-3.102, 1.781, -5.354], [-1.555, 4.455, -5.408], [-0.018, 7.107, -5.413], [-6.178, 3.549, -4.732], [3.133, 3.523, -4.642], [-3.081, 3.558, -4.732], [-1.541, 6.222, -4.753], [-1.55, 0.906, -4.72], [0.004, 3.574, -4.759], [1.524, 6.205, -4.743], [-6.152, 3.552, -2.832], [3.076, 3.552, -2.832], [-3.076, 3.552, -2.832], [-1.538, 6.215, -2.832], [-1.538, 0.888, -2.832], [0.0, 3.552, -2.832], [1.538, 6.215, -2.832], [-4.614, 2.664, -2.209], [-3.076, 5.327, -2.209], [-1.538, 2.664, -2.209], [0.0, 5.327, -2.209], [0.0, 0.0, -2.209], [1.538, 2.664, -2.209], [3.076, 5.327, -2.209], [-4.614, 2.664, -0.315], [-3.076, 5.327, -0.315], [-1.538, 2.664, -0.315], [0.0, 5.327, -0.315], [0.0, 0.0, -0.315], [1.538, 2.664, -0.315], [3.076, 5.327, -0.315], [-6.152, 3.552, 0.315], [3.076, 3.552, 0.315], [-3.076, 3.552, 0.315], [-1.538, 6.215, 0.315], [-1.538, 0.888, 0.315], [0.0, 3.552, 0.315], [1.538, 6.215, 0.315], [-6.152, 3.552, 2.203], [3.076, 3.552, 2.203], [-3.076, 3.552, 2.203], [-1.538, 6.215, 2.203], [-1.538, 0.888, 2.203], [0.0, 3.552, 2.203], [1.538, 6.215, 2.203], [0.0, 1.776, 2.826], [1.538, 4.44, 2.826], [-4.614, 4.44, 2.826], [4.614, 4.44, 2.826], [-3.076, 1.776, 2.826], [-1.538, 4.44, 2.826], [0.0, 7.103, 2.826], [0.001, 1.773, 4.726], [1.54, 4.439, 4.727], [-4.615, 4.441, 4.727], [4.613, 4.437, 4.727], [-3.078, 1.775, 4.726], [-1.537, 4.44, 4.726], [0.0, 7.103, 4.735], [-6.151, 3.555, 5.357], [3.076, 3.551, 5.36], [-3.076, 3.554, 5.347], [-1.542, 6.212, 5.357], [-1.541, 0.886, 5.347], [0.002, 3.549, 5.347], [1.541, 6.211, 5.358], [-1.538, 0.874, 7.242], [0.008, 3.554, 7.242], [-3.086, 3.554, 7.243], [3.076, 3.549, 7.264], [-1.549, 6.211, 7.262], [-6.148, 3.558, 7.262], [1.544, 6.204, 7.263], [-1.538, 2.66, 7.83], [-0.005, 5.32, 7.84], [-0.002, 0.003, 7.841], [-4.608, 2.66, 7.841], [3.09, 5.313, 7.888], [-3.094, 5.318, 7.888], [1.54, 2.679, 7.887], [-1.538, 2.66, 9.711], [0.027, 0.029, 9.756], [-0.041, 5.331, 9.755], [-4.6, 2.622, 9.757], [3.113, 5.338, 9.824], [1.506, 2.689, 9.822], [-3.083, 5.283, 9.825], [1.528, 6.198, 10.319], [-1.546, 6.226, 10.321], [-6.135, 3.549, 10.321], [-3.083, 3.505, 10.438], [-1.498, 0.899, 10.438], [-0.034, 3.577, 10.44], [3.076, 3.548, 10.57], [-2.505, 6.893, 12.327], [-5.097, 4.058, 12.334], [1.433, 5.056, 12.335], [-1.541, 2.674, 12.41], [-0.006, 7.108, 13.949], [-2.975, 4.531, 14.101], [3.712, 5.826, 14.098], [0.786, 2.983, 14.104], [3.074, 3.561, 15.778], [-0.723, 4.906, 15.756], [-0.017, 0.842, 15.75], [-3.886, 2.26, 15.752], [-2.308, 6.652, 17.46], [1.545, 5.35, 17.462], [-5.408, 4.007, 17.444], [-1.545, 2.666, 17.428], [0.759, 3.112, 19.136], [-3.09, 4.434, 19.135], [3.846, 5.782, 19.152], [-0.003, 7.122, 19.147], [3.059, 3.532, 20.838], [-0.781, 4.898, 20.815], [0.007, 0.904, 20.85], [-3.856, 2.237, 20.85], [-1.528, 2.708, 22.508], [-5.392, 3.988, 22.566], [1.511, 5.323, 22.513], [-2.31, 6.65, 22.518]]}, "structure_relaxed_in_r2scan": {"lattice_angstrom": [[6.152, 5.327, 0.0], [-7.689, 2.664, 0.0], [2.116, -0.71, 36.212]], "species": ["As", "As", "As", "As", "Er", "Er", "Er", "Er", "C", "C", "Si", "Si", "Si", "C", "C", "C", "C", "C", "C", "Si", "Si", "Si", "C", "Si", "Si", "Si", "Si", "Si", "Si", "Si", "Si", "C", "C", "C", "C", "C", "C", "C", "Si", "Si", "Si", "Si", "Si", "Si", "Si", "C", "C", "C", "C", "C", "C", "C", "Si", "Si", "Si", "Si", "Si", "Si", "Si", "C", "C", "C", "C", "C", "C", "C", "Si", "Si", "Si", "Si", "Si", "Si", "Si", "C", "C", "C", "C", "C", "C", "C", "Si", "Si", "Si", "Si", "Si", "Si", "Si", "C", "C", "C", "C", "C", "C", "C", "Si", "Si", "Si", "Si", "Si", "Si", "Si", "C", "C", "C", "C", "C", "C", "C", "Si", "Si", "Si", "Si", "Si", "Si", "Si", "C", "C", "C", "C", "C", "C", "C", "Er", "Er", "Er", "Er", "As", "As", "As", "As", "Er", "Er", "Er", "Er", "As", "As", "As", "As", "Er", "Er", "Er", "Er", "As", "As", "As", "As", "Er", "Er", "Er", "Er"], "cartesian_positions_angstrom": [[1.774, 6.47, -12.454], [-1.243, 3.882, -12.211], [-5.254, 5.193, -12.224], [-2.181, 7.716, -12.224], [-5.942, 2.85, -10.797], [-2.029, 1.673, -10.784], [1.268, 4.556, -10.342], [-3.031, 5.287, -10.517], [-3.843, 2.911, -9.581], [-4.261, 1.595, -9.56], [-0.065, 3.498, -7.991], [1.605, 6.288, -7.761], [-3.145, 3.476, -7.779], [1.532, 4.456, -7.395], [-1.577, 4.429, -7.326], [0.003, 1.781, -7.228], [0.019, 7.12, -7.258], [4.644, 4.456, -7.288], [-4.62, 4.466, -7.228], [3.128, 3.561, -7.993], [-1.506, 6.231, -7.987], [-6.157, 3.6, -7.882], [-3.022, 1.76, -7.113], [-1.518, 0.904, -7.946], [0.003, 1.778, -5.35], [1.535, 4.44, -5.394], [-4.615, 4.453, -5.34], [4.625, 4.446, -5.381], [-3.049, 1.77, -5.282], [-1.545, 4.445, -5.381], [0.002, 7.115, -5.352], [-6.148, 3.557, -4.716], [3.075, 3.566, -4.746], [-3.072, 3.563, -4.711], [-1.535, 6.216, -4.741], [-1.519, 0.88, -4.699], [0.0, 3.562, -4.751], [1.536, 6.209, -4.727], [-6.152, 3.552, -2.832], [3.076, 3.552, -2.832], [-3.076, 3.552, -2.832], [-1.538, 6.215, -2.832], [-1.538, 0.888, -2.832], [0.0, 3.552, -2.832], [1.538, 6.215, -2.832], [-4.614, 2.664, -2.209], [-3.076, 5.327, -2.209], [-1.538, 2.664, -2.209], [0.0, 5.327, -2.209], [0.0, 0.0, -2.209], [1.538, 2.664, -2.209], [3.076, 5.327, -2.209], [-4.614, 2.664, -0.315], [-3.076, 5.327, -0.315], [-1.538, 2.664, -0.315], [0.0, 5.327, -0.315], [0.0, 0.0, -0.315], [1.538, 2.664, -0.315], [3.076, 5.327, -0.315], [-6.152, 3.552, 0.315], [3.076, 3.552, 0.315], [-3.076, 3.552, 0.315], [-1.538, 6.215, 0.315], [-1.538, 0.888, 0.315], [0.0, 3.552, 0.315], [1.538, 6.215, 0.315], [-6.152, 3.552, 2.203], [3.076, 3.552, 2.203], [-3.076, 3.552, 2.203], [-1.538, 6.215, 2.203], [-1.538, 0.888, 2.203], [0.0, 3.552, 2.203], [1.538, 6.215, 2.203], [0.0, 1.776, 2.826], [1.538, 4.44, 2.826], [-4.614, 4.44, 2.826], [4.614, 4.44, 2.826], [-3.076, 1.776, 2.826], [-1.538, 4.44, 2.826], [0.0, 7.103, 2.826], [-0.0, 1.773, 4.724], [1.539, 4.438, 4.725], [-4.615, 4.441, 4.725], [4.611, 4.437, 4.725], [-3.078, 1.775, 4.724], [-1.538, 4.44, 4.724], [-0.001, 7.102, 4.733], [-6.152, 3.556, 5.354], [3.074, 3.551, 5.356], [-3.076, 3.554, 5.346], [-1.544, 6.212, 5.354], [-1.543, 0.887, 5.345], [0.0, 3.548, 5.346], [1.541, 6.211, 5.354], [-1.538, 0.876, 7.237], [0.007, 3.555, 7.237], [-3.087, 3.554, 7.238], [3.074, 3.549, 7.258], [-1.551, 6.212, 7.255], [-6.149, 3.56, 7.255], [1.542, 6.204, 7.256], [-1.54, 2.661, 7.835], [-0.006, 5.32, 7.837], [-0.004, 0.004, 7.836], [-4.61, 2.659, 7.838], [3.09, 5.312, 7.884], [-3.097, 5.318, 7.885], [1.539, 2.681, 7.885], [-1.54, 2.662, 9.706], [0.028, 0.029, 9.737], [-0.045, 5.333, 9.74], [-4.603, 2.619, 9.742], [3.112, 5.341, 9.814], [1.5, 2.682, 9.813], [-3.082, 5.284, 9.814], [1.529, 6.201, 10.31], [-1.546, 6.223, 10.308], [-6.143, 3.546, 10.316], [-3.087, 3.507, 10.453], [-1.497, 0.899, 10.451], [-0.034, 3.578, 10.453], [3.073, 3.548, 10.592], [-2.529, 6.946, 12.234], [-5.007, 4.066, 12.226], [1.419, 4.96, 12.221], [-1.538, 2.663, 12.353], [0.011, 7.104, 13.847], [-2.957, 4.532, 14.035], [3.714, 5.813, 14.035], [0.793, 2.972, 14.044], [3.082, 3.552, 15.656], [-0.693, 4.906, 15.615], [-0.007, 0.814, 15.614], [-3.885, 2.27, 15.615], [-2.294, 6.646, 17.322], [1.556, 5.343, 17.315], [-5.396, 3.99, 17.307], [-1.535, 2.662, 17.283], [0.765, 3.105, 18.937], [-3.072, 4.424, 18.933], [3.86, 5.774, 18.946], [0.008, 7.11, 18.962], [3.068, 3.534, 20.604], [-0.763, 4.879, 20.601], [0.007, 0.892, 20.627], [-3.835, 2.228, 20.638], [-1.512, 2.7, 22.253], [-5.38, 3.997, 22.269], [1.543, 5.308, 22.251], [-2.307, 6.619, 22.252]]}}], "notes_on_the_results": {"notes": ["at hole barriers under 0.48 eV the Fermi level is inside r²SCAN's own valence band, whose holes may hold the barrier up", "the search could add or remove atoms at the chemical potentials given, as if from a reservoir, and the interface energy includes what that gained; had the two crystals been their only source, with pure elements left over, the same cells would give 3.42 J/m², or less if those elements reacted in turn"]}, "run_times": ["structure search with the learned potential PET-MAD (150 atoms): 680 s on 16 vCPUs (AMD EPYC).", "r²SCAN relaxation in our DFT code (150 atoms): 1,067 s on 16 vCPUs (Intel Xeon).", "r²SCAN single point in our DFT code (150 atoms): 533 s on 16 vCPUs (Intel Xeon)."]}